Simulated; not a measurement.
{"formula": "Ni5O8", "space_group": "Imm2", "property": "refractive index and optical absorption", "method": {"name": "r²SCAN+U by independent particles, moved to HSE06's gap, without excitons, local fields, phonons or spin–orbit coupling", "program": "dft", "known_error": "We have no test on magnets, and in our tests on 54 other crystals with direct gaps over 1.2 eV, it missed the refractive index measured below the gap by 3% on average."}, "notes": ["HSE06 can hold up moments and open a false gap in a compound that is really a metal, as many with one d electron or a mixed valence are.", "The onsets share the error of HSE06's gap. In our tests on 44 magnetic insulators of 3d metals, HSE06 missed the measured gap, mostly an edge of absorption, by 0.7 eV on average, and was usually too wide.", "Coordinates of k are in the reciprocal axes of the conventional cell.", "The remaining notes are on the crystal's structure and ground state.", "In our tests on oxides of divalent Mn or Ni, the gap in r²SCAN with a U was mostly too narrow, by up to 1.8 eV.", "r²SCAN+U can choose the wrong magnetic order, or give one to a crystal that really has none.", "With a U, an order of the d orbitals can distort a crystal far more than it really does."], "caution": "Some of these results are doubtful; see the notes after them.", "values": {"refractive_index_at_long_wavelengths": 2.81, "electronic_permittivity": 7.9, "refractive_index_at_589_nm": 3.44, "refractive_index_at_589_nm_by_polarisation": {"along a": 3.71, "along b": 3.7, "along c": 2.9}, "birefringence_at_long_wavelengths": 0.255, "birefringence_at_589_nm": 0.812, "abbe_number": null, "onset_of_direct_absorption_at_1_per_μm_eV": 1.92, "onset_above_band_gap_eV": 0.42, "onset_of_direct_absorption_at_10_per_μm_eV": 2.02, "direct_absorption_at_589_nm_per_μm": 12, "efficiency_of_an_ideal_solar_cell_0.5_μm_thick_by_direct_absorption_percent": 18.2}, "structure": {"cell": {"a": 5.572, "b": 5.715, "c": 8.225}, "sites": [["Ni", "2a", 0, 0, 0], ["Ni", "4c", 0.2448, 0, 0.3738], ["Ni", "4d", 0, 0.2475, 0.6196], ["O", "4c", 0.2205, 0, 0.597], ["O", "4c", 0.2747, 0, 0.1435], ["O", "4d", 0, 0.2144, 0.3714], ["O", "4d", 0, 0.2824, 0.873]], "relaxed_in": "r²SCAN+U (U = 2.4 eV on Ni)", "starting_structure": "a guess, made by putting other elements into another crystal's structure, and relaxing or resizing it with learned potentials"}, "ground_state": {"method": "r²SCAN+U", "program": "dft", "energy_above_hull_meV_per_atom": 114, "magnetic_order": "ferrimagnetic"}, "notes_on_the_results": {"notes": ["Every transition is moved up by 1.34 eV, which makes the least direct gap 1.89 eV, as in HSE06. The band gap in HSE06 is 1.49 eV, and without phonons nothing is absorbed between the two.", "The transition across r²SCAN+U's least direct gap, at the zone-boundary point k = (0, 0.5, 0.5), is forbidden or nearly so: its Kane energy 2|p|²/m is under 0.01 eV. No transition at that point up to 3.0 eV higher has a mean Kane energy of 1 eV.", "The polarisations' onsets lie close together: their spread, from where one reaches 1 per μm to where all do, is 0.02 eV.", "Up to 9 eV, the mean ε₂, smoothed, has peaks of 4.6 at 2.2 eV, 11 at 4.0 eV and 9.5 at 5.3 eV.", "Light of 589 nm lies above the direct gap, so the index there is the real part of a complex one, which we haven't tested and which can change fast with the wavelength. The mean index doesn't rise from 656 nm to 486, where it is 3.44 and 3.38, so it has no Abbe number.", "Sunlight (AM1.5G) offers 29.2 mA/cm² above the band gap of 1.49 eV, of which a film 500 nm thick on a mirror, with no reflection at its front, absorbs 16.7 by direct transitions. With only the radiative loss of a perfect absorber with that gap, a film's efficiency would be 18.2%. With so indirect a gap a real film also absorbs with a phonon's help, as silicon does, and could be far more efficient. That is as uncertain as the absorption near the edge.", "The shift exceeds the gap that it corrects, so the strength of the absorption near the edge is uncertain. Where that absorption is strong, the index is uncertain too, even at long wavelengths. In a magnet one shift for all transitions is crude, and those within an ion's own shell, which colour many such crystals, are missing.", "The remaining notes are on the crystal's structure and ground state.", "The crystal's relaxation began in space group F-43m with 13 atoms in the primitive cell, and didn't keep that symmetry.", "Another structure of this formula, one built by analogy with a form of Mn₅O₈, in space group C2/m, lies 31 meV per atom below the crystal."]}, "run_times": {"this_property": ["HSE06 single point with band energies (13 atoms, 4×4×4 k-mesh, bands at 3 k-points, spin-polarised): 63 s on 16 vCPUs (AMD EPYC).", "r²SCAN+U single point with independent-particle optics, 2 runs (13 atoms, 320 k-points, spin-polarised): 50 s (1 k-point for the optics, 42 empty bands) and 4.0 min (58 empty bands) on 16 vCPUs (AMD EPYC).", "Together these used 94 vCPU-minutes."]}}